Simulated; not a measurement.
{"formula": "C13H9AuCl3N", "space_group": "P-1", "property": "electric field gradients and quadrupole couplings", "method": {"name": "r²SCAN+rVV10", "program": "dft", "known_error": "These runs use's own PAW data, which differ from the ground state's."}, "notes": ["The gradients are for atoms at rest. Vzz is the tensor's principal value of largest size. A coupling is the size of eQVzz/h, for the isotope's tabulated quadrupole moment Q (Stone, IAEA, INDC(NDS)-0833, 2021). A site's number counts its element's sites in the structure's order.", "Spin–orbit coupling is left out, which can move the gradients at and beside Au. In our tests it moved some heavy elements' by next to nothing, and Bi's in Bi₂Se₃ by over half.", "Our tests had no ²H, and no ¹⁴N in a molecule. Where water or a CH₃, NH₃ or NH₄ group turns, a measured coupling is an average, and can be far smaller."], "caution": "Some of these results are doubtful; see the notes after them.", "values": {"sites": {"N": {"Vzz_1e21_V_per_m2": 2.3, "asymmetry": 0.95, "isotope": "14N", "quadrupole_coupling_size_MHz": 1.14, "highest_NQR_line_MHz": 1.12}, "H1": {"Vzz_1e21_V_per_m2": 2.76, "asymmetry": 0.1, "isotope": "2H", "quadrupole_coupling_size_MHz": 0.191, "highest_NQR_line_MHz": 0.148}, "H2": {"Vzz_1e21_V_per_m2": 2.74, "asymmetry": 0.06, "isotope": "2H", "quadrupole_coupling_size_MHz": 0.19, "highest_NQR_line_MHz": 0.145}, "H3": {"Vzz_1e21_V_per_m2": 2.66, "asymmetry": 0.07, "isotope": "2H", "quadrupole_coupling_size_MHz": 0.184, "highest_NQR_line_MHz": 0.141}, "H4": {"Vzz_1e21_V_per_m2": 2.69, "asymmetry": 0.04, "isotope": "2H", "quadrupole_coupling_size_MHz": 0.186, "highest_NQR_line_MHz": 0.142}, "H5": {"Vzz_1e21_V_per_m2": 2.7, "asymmetry": 0.06, "isotope": "2H", "quadrupole_coupling_size_MHz": 0.187, "highest_NQR_line_MHz": 0.143}, "H6": {"Vzz_1e21_V_per_m2": 2.6, "asymmetry": 0.06, "isotope": "2H", "quadrupole_coupling_size_MHz": 0.18, "highest_NQR_line_MHz": 0.137}, "H7": {"Vzz_1e21_V_per_m2": 2.72, "asymmetry": 0.1, "isotope": "2H", "quadrupole_coupling_size_MHz": 0.188, "highest_NQR_line_MHz": 0.146}, "H8": {"Vzz_1e21_V_per_m2": 2.71, "asymmetry": 0.05, "isotope": "2H", "quadrupole_coupling_size_MHz": 0.188, "highest_NQR_line_MHz": 0.143}, "H9": {"Vzz_1e21_V_per_m2": 2.76, "asymmetry": 0.07, "isotope": "2H", "quadrupole_coupling_size_MHz": 0.19, "highest_NQR_line_MHz": 0.146}, "Au": {"Vzz_1e21_V_per_m2": 12.3, "asymmetry": 0.6, "Vzz_axis": "at 88° to its shortest bond (to N)", "isotope": "197Au", "quadrupole_coupling_size_MHz": 163, "highest_NQR_line_MHz": 86.1}, "C1": {"Vzz_1e21_V_per_m2": 2.48, "asymmetry": 0.53}, "C2": {"Vzz_1e21_V_per_m2": 3.46, "asymmetry": 0.2}, "C3": {"Vzz_1e21_V_per_m2": 3.89, "asymmetry": 0.06}, "C4": {"Vzz_1e21_V_per_m2": 3.54, "asymmetry": 0.37}, "C5": {"Vzz_1e21_V_per_m2": -2.8, "asymmetry": 0.74}, "C6": {"Vzz_1e21_V_per_m2": 2.77, "asymmetry": 0.41}, "C7": {"Vzz_1e21_V_per_m2": 4.47, "asymmetry": 0.03}, "C8": {"Vzz_1e21_V_per_m2": -2.88, "asymmetry": 0.73}, "C9": {"Vzz_1e21_V_per_m2": 2.71, "asymmetry": 0.4}, "C10": {"Vzz_1e21_V_per_m2": 3.6, "asymmetry": 0.17}, "C11": {"Vzz_1e21_V_per_m2": 2.74, "asymmetry": 0.49}, "C12": {"Vzz_1e21_V_per_m2": 4.07, "asymmetry": 0.1}, "C13": {"Vzz_1e21_V_per_m2": 2.98, "asymmetry": 0.47}, "Cl1": {"Vzz_1e21_V_per_m2": 30.0, "asymmetry": 0.09, "isotope": "35Cl", "quadrupole_coupling_size_MHz": 59.2, "highest_NQR_line_MHz": 29.6}, "Cl2": {"Vzz_1e21_V_per_m2": 29.5, "asymmetry": 0.1, "isotope": "35Cl", "quadrupole_coupling_size_MHz": 58.3, "highest_NQR_line_MHz": 29.2}, "Cl3": {"Vzz_1e21_V_per_m2": 28.7, "asymmetry": 0.12, "isotope": "35Cl", "quadrupole_coupling_size_MHz": 56.8, "highest_NQR_line_MHz": 28.4}}}, "structure": {"cell": {"a": 7.557, "b": 9.228, "c": 10.576, "alpha": 68.83, "beta": 81.9, "gamma": 69.59}, "sites": [["N", "2i", 0.2161, 0.0624, 0.1819], ["H", "2i", 0.0461, 0.641, 0.8928], ["H", "2i", 0.1051, 0.6251, 0.2946], ["H", "2i", 0.14, 0.1018, 0.748], ["H", "2i", 0.1956, 0.5011, 0.1142], ["H", "2i", 0.298, 0.5346, 0.7024], ["H", "2i", 0.3587, 0.8588, 0.9047], ["H", "2i", 0.3904, 0.8823, 0.418], ["H", "2i", 0.382, 0.3931, 0.5325], ["H", "2i", 0.4347, 0.3882, 0.9332], ["Au", "2i", 0.134, 0.1768, 0.3261], ["C", "2i", 0.0041, 0.6987, 0.9699], ["C", "2i", 0.0367, 0.6912, 0.1975], ["C", "2i", 0.0873, 0.6203, 0.0943], ["C", "2i", 0.0984, 0.1584, 0.826], ["C", "2i", 0.134, 0.1445, 0.0587], ["C", "2i", 0.1858, 0.0715, 0.9542], ["C", "2i", 0.3186, 0.9155, 0.9828], ["C", "2i", 0.345, 0.9098, 0.2115], ["C", "2i", 0.3988, 0.8315, 0.1102], ["C", "2i", 0.3956, 0.4103, 0.7295], ["C", "2i", 0.4276, 0.825, 0.3406], ["C", "2i", 0.4458, 0.3305, 0.6316], ["C", "2i", 0.4708, 0.3303, 0.8559], ["Cl", "2i", 0.0343, 0.3195, 0.4737], ["Cl", "2i", 0.1506, 0.8688, 0.65], ["Cl", "2i", 0.417, 0.2271, 0.2972]], "relaxed_in": "r²SCAN+rVV10", "starting_structure": "a measured one from the Crystallography Open Database"}, "ground_state": {"method": "r²SCAN+rVV10", "program": "dft", "energy_above_hull_meV_per_atom": 206, "magnetic_order": "none"}, "notes_on_the_results": {"notes": ["By Löwdin's projections in the DFT code, Au's d orbitals hold 9.20 electrons, and dxy + dx²−y² − (dxz + dyz)/2 − dz² is −0.60, with z along the axis of Vzz. These counts move charge from anions to cations, so they compare only between sites with like neighbours, and to about 0.03 electron. A positive imbalance makes Vzz more positive, but uneven p orbitals, which aren't counted, often outweigh it.", "The gradient at Au is less sure than the known error says. Those of linear gold(I) were 11 to 38% too small, and those of square-planar gold(III) up to 1.9 mm/s off, most of all where the measured one is near zero.", "Where the asymmetry is near 1, Vzz's sign and axis say little.", "The remaining notes are on the crystal's structure and ground state.", "Its volume ends 6% smaller than in the measured structure from which it began. The calculation leaves out thermal and zero-point expansion.", "In our tests on crystals of molecules, so narrow a gap in r²SCAN+rVV10 was typically 25 to 40% narrower than HSE06's."]}, "run_times": {"this_property": ["r²SCAN+rVV10 single point with electric field gradients (54 atoms, 60 k-points): 2.1 min on 4 vCPUs (Intel Xeon).", "r²SCAN+rVV10 single point (54 atoms, 60 k-points): 35 s on 16 vCPUs (AMD EPYC).", "Together these used 18 vCPU-minutes."]}}